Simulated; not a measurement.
{"formula": "LiTl2Rh3F12", "space_group": "R-3m", "property": "electric field gradients and quadrupole couplings", "method": {"name": "r²SCAN", "program": "dft", "known_error": "In our tests on 74 crystals, 83 quadrupole couplings of various elements lay typically 10% from the measured ones, and within 25% four times in five, though small ones can be far off."}, "notes": ["The gradients are for atoms at rest. Vzz is the tensor's principal value of largest size. A coupling is the size of eQVzz/h, for the isotope's tabulated quadrupole moment Q (Stone, IAEA, INDC(NDS)-0833, 2021). A site's number counts its element's sites in the structure's order.", "Spin–orbit coupling is left out, which can move the gradients at and beside Tl. In our tests it moved some heavy elements' by next to nothing, and Bi's in Bi₂Se₃ by over half.", "We haven't compared a gradient at Tl with measurement, so the known error doesn't cover it.", "The remaining notes are on the crystal's structure and ground state.", "In our tests on compounds of Rh, Ir, Pd, Pt or Au with oxygen or a halogen, the gap in r²SCAN was typically 30 to 50% narrower than HSE06's, which may itself be too wide."], "structure": {"cell": {"a": 7.2, "c": 18.019}, "sites": [["Li", "3a", 0, 0, 0], ["Tl", "6c", 0, 0, 0.3493], ["Rh", "9d", 0.5, 0, 0.5], ["F", "18h", 0.1366, 0.8634, 0.1938], ["F", "18h", 0.1361, 0.8639, 0.9401]], "relaxed_in": "r²SCAN", "starting_structure": "a calculated one from the Alexandria database"}, "values": {"sites": {"Li": {"Vzz_1e21_V_per_m2": 0.02, "asymmetry": 0.0, "Vzz_axis": "along c", "isotope": "7Li", "quadrupole_coupling_size_MHz": 0.02, "highest_NQR_line_MHz": 0.01}, "Tl": {"Vzz_1e21_V_per_m2": 2.35, "asymmetry": 0.0}, "Rh": {"Vzz_1e21_V_per_m2": -9.23, "asymmetry": 0.11}, "F1": {"Vzz_1e21_V_per_m2": 15.7, "asymmetry": 0.77}, "F2": {"Vzz_1e21_V_per_m2": 15.6, "asymmetry": 0.2}}}, "ground_state": {"method": "r²SCAN", "program": "dft", "energy_above_hull_meV_per_atom": 18, "magnetic_order": "none"}, "run_times": {"this_property": ["r²SCAN single point with electric field gradients (18 atoms, 162 k-points): 26 s on 4 vCPUs (Intel Xeon)."]}}